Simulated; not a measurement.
{"formula": "Ho5YN6", "space_group": "C2/m", "property": "orbital make-up of the electronic states", "method": {"name": "r²SCAN, with Löwdin's projections of the states", "program": "our DFT code", "known_error": "In our tests on 61 crystals, our DFT code and VASP agreed within 0.05 eV on a centre and 1 point on a share nine times in ten, but another choice of orbitals often changes a share by 10 to 60% of itself, and typically moves a centre by 0.1 eV, or by 0.3 for an early metal's d and 0.7 for a metal's p."}, "notes": ["Our DFT code projects the states on free atoms' orbitals, made orthogonal by Löwdin's method, and our own script averages over energy, so counts and shares are approximate.", "A shell's centre is the mean energy of the middle 80% of its filled states, over all its element's atoms, and its marks are the means around their 10% and 90% points. Its count includes its share of the bonds, so a formally empty shell has one too.", "What a shell has below the lowest energy that is counted, as in the 2s bands of N, O and F, is left out, so its count can be short.", "Energies are from the valence-band top, and states are counted down to −12 eV. A shell may have gaps between its marks, so its centre is a mean and needn't be a level. Weight in a distant band can pull a mark far out, and the centre too.", "The shares of the highest filled and the lowest empty state are means over any states that are degenerate with them. Those within 0.3 eV can differ, since a flatter band nearby can outweigh that state.", "The rest of the states lies in shells that aren't named, such as most elements' outer s, or in no orbital, as between the atoms. Most metals' empty p shells aren't projected on, so their neighbours' counts and shares take in part of that weight.", "The d shells of Ho and Y are wide enough to take in part of the neighbours' states, so their weight in the filled states can be too high.", "The remaining notes are on the crystal's structure and ground state.", "Ho is calculated as trivalent, with its 4f electrons held in the core, so their moment and levels are left out. Its PAW file is pslibrary's, regenerated with an added f projector that was set by agreement with VASP."], "caution": "The crystal's structure or ground state is in some doubt; see the notes after the results.", "structure": {"cell": {"a": 5.951, "b": 10.308, "c": 5.951, "beta": 109.47}, "sites": [["Ho", "2a", 0, 0, 0], ["Ho", "4g", 0, 0.3331, 0], ["Ho", "4h", 0, 0.1666, 0.5], ["Y", "2d", 0, 0.5, 0.5], ["N", "4i", 0.249, 0, 0.7508], ["N", "8j", 0.2492, 0.1673, 0.2494]], "relaxed_in": "r²SCAN", "starting_structure": "a calculated one from the Alexandria database"}, "values": {"filled_shells": {"Ho 5d": {"electrons_per_atom": 1.4, "centre_eV": -2.09, "lower_mark_eV": -3.5, "upper_mark_eV": -1.1}, "Y 4d": {"electrons_per_atom": 1.4, "centre_eV": -2.06, "lower_mark_eV": -3.5, "upper_mark_eV": -1.1}, "N 2p": {"electrons_per_atom": 4.2, "centre_eV": -1.88, "lower_mark_eV": -3.2, "upper_mark_eV": -0.9}}, "shares_within_0.3_eV_of_the_valence_band_top_percent": {"N 2p": 92, "Ho 5d": 5, "Y 4d": 1, "the rest": 3}, "shares_within_0.3_eV_of_the_conduction_band_bottom_percent": {"Ho 5d": 75, "Y 4d": 16, "N 2p": 9, "the rest": 1}, "shares_of_the_highest_filled_state_percent": {"N 2p": 97, "the rest": 3}, "shares_of_the_lowest_empty_state_percent": {"Ho 5d": 83, "Y 4d": 17}}, "ground_state": {"method": "r²SCAN", "program": "our DFT code", "energy_above_hull_meV_per_atom": 2, "magnetic_order_without_4f_moments": "none"}, "notes_on_the_results": {"notes": ["The remaining notes are on the crystal's structure and ground state.", "In r²SCAN, a gap as narrow as this crystal's is often half the real one, or less."]}, "run_times": {"this_property": ["Our DFT code, r²SCAN single point with density of states (12 atoms, 180 k-points, 1,210-point k-mesh for the density of states): 43 s on 16 vCPUs (Intel Xeon)."]}}